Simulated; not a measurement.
{"formula": "FeRh4Al3", "space_group": "P4/mmm", "property": "altermagnetism and spin splitting", "method": {"name": "r²SCAN", "program": "dft", "known_error": "Its classing of a given order agreed with a second analysis for all 137 antiferromagnets in our tests, so it is as sure as the calculated order and structure."}, "notes": ["The remaining notes are on the crystal's structure and ground state.", "r²SCAN puts the magnetic metals Cr, Fe and Co too low in energy beside many of their compounds, so one that has been made can seem unstable, most of all where that element is among its competing phases.", "r²SCAN can give a metal moments that are too large, or that the real one lacks, and can choose the wrong order."], "caution": "The crystal's structure or ground state is in some doubt; see the notes after the results.", "structure": {"cell": {"a": 4.216, "c": 5.965}, "sites": [["Fe", "1a", 0, 0, 0], ["Rh", "4i", 0, 0.5, 0.2506], ["Al", "1b", 0, 0, 0.5], ["Al", "1c", 0.5, 0.5, 0], ["Al", "1d", 0.5, 0.5, 0.5]], "relaxed_in": "r²SCAN", "starting_structure": "a calculated one from the Alexandria database"}, "values": {"is_altermagnet": false, "largest_spin_moment_within_a_sphere_μB": 3.42}, "ground_state": {"method": "r²SCAN", "program": "dft", "energy_above_hull_meV_per_atom": 6, "magnetic_order": "antiferromagnetic"}, "notes_on_the_results": {"notes": ["In the calculated order, spins are parallel out to 4.22 Å, and opposed in 1/3 of the Fe–Fe pairs at 5.96 Å and in all at 7.30 Å. The real crystal's pattern can be another.", "It isn't an altermagnet, since a translation takes one spin's atoms to the other's, which makes the two spins' bands the same at every k-point. None of the orders that were searched is one.", "The remaining notes are on the crystal's structure and ground state.", "The crystal lies 6 meV per atom above another structure of this formula, one from our own calculations in space group Im-3m."]}}